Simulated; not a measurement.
{"formula": "AgPO3", "space_group": "P2_1/c", "property": "point defect", "of": {"defect": "interstitial Ag"}, "method": {"name": "DD-RSH-CAM supercell at one k-point, with the atoms held where r²SCAN left them after a search in PBEsol, and corrected for its size", "program": "VASP 6.6.1, with our DFT code for the band gap and the permittivities, and pydefect 0.10.1 for the correction"}, "notes": ["Charges from +3 to −1 were calculated, in a supercell of 80 atoms whose images lie 10.4 Å apart. There, at one mean-value k-point, away from Γ, VASP relaxed ten defect structures with PBEsol, and then, with r²SCAN, the best at each charge that the defect held. A relaxation stops, often at its first step in the second functional, once it is predicted to gain under 4 meV more in the first or 8 meV in the second, and that gain is counted. One that runs out of steps may have up to 50 meV left. The size correction (after Kumagai and Oba) uses a static permittivity of 7.1 to 10.5 by axis.", "Where Ag has a partly filled d or f shell, its levels are less sure, since its structures and spins come from semilocal functionals, and a hybrid too can misplace such a shell.", "Only its likeliest places were calculated, so a lower one may have been missed. Only the nearest neighbours are listed, so longer bonds may be left out.", "In our tests on nine oxides of Zn, Cd or main-group metals, DD-RSH-CAM's gap was always wider than the measured one, by 0.7 eV on average. So this gap may be too wide, and levels may lie nearer one edge or both than is given.", "The remaining notes are on the crystal's structure and ground state.", "A crystal with this formula and space group has been made, but this one began from another, predicted structure, and needn't have the same arrangement of atoms.", "r²SCAN puts Cu's and Ag's filled d levels too high, so such a compound's gap is typically 0.8 to 1.5 eV too narrow, and can close."], "caution": "Some of these results are doubtful; see the notes after them.", "structure": {"cell": {"a": 5.825, "b": 4.278, "c": 11.272, "beta": 109.72}, "sites": [["Ag", "4e", 0.1685, 0.139, 0.4222], ["P", "4e", 0.3563, 0.6277, 0.6709], ["O", "4e", 0.1174, 0.4928, 0.6679], ["O", "4e", 0.4335, 0.6309, 0.2868], ["O", "4e", 0.3842, 0.7256, 0.0565]], "relaxed_in": "r²SCAN", "starting_structure": "a calculated one from the Alexandria database"}, "values": {"host_band_gap_eV": 5.99, "stable_charges": null, "transition_levels": [{"charges": "+1/-1", "above_valence_band_eV": null, "below_conduction_band_eV": null}]}, "ground_state": {"method": "r²SCAN", "program": "our DFT code", "energy_above_hull_meV_per_atom": 14, "magnetic_order": "none"}, "notes_on_the_results": {"notes": ["VASP then ran DD-RSH-CAM on two of the defect's structures and on the perfect cell, with the atoms held. Those are the states that were stable in r²SCAN or might become so, with any other spin that lay lowest in PBEsol but that neither of the two could hold, and the hybrid hasn't tested any other charge. The valence-band top is the perfect cell's highest level, moved by r²SCAN's step from its k-point to the true top, and the gap of 6.0 eV is DD-RSH-CAM's by our DFT code. DD-RSH-CAM's share of exact exchange falls from 100% at short range to 32% at long range, which is the inverse of the crystal's electronic permittivity, and is half way between at 0.3 Å.", "As the Fermi level rises through the gap, the defect's charge seems to go from +1 to −1. (+1/−1) isn't settled: at a charge of 0, the search for a trapped electron found only one that has at most a quarter of its orbital on any one atom, and whose depth this method can't give. Such a carrier can still be a small polaron that one atom shares with its neighbours. By r²SCAN or r²SCAN+rVV10, with the self-interaction taken out, most that we examined had over two thirds of their orbital on seven atoms. Whatever that state's energy, the charges +1 and −1 cross 4.80 eV above the valence-band top and 1.19 eV below the conduction-band bottom, so the donor level is at least that deep. The charge of −1 may not be stable at all, since the state at a charge of 0 may lie lower.", "Counting from the valence-band top, the study from r²SCAN's energies, in HSE06's gap of 3.8 eV, has (+1/−1) unsettled at 3.11 eV.", "At a charge of +1, it has 3 O at 2.21 to 2.47 Å and 1 Ag at 2.61 Å, and one Ag atom has moved 1.4 Å away from it. At a charge of −1, it has 3 O at 2.22 to 2.69 Å and 2 Ag at 2.56 to 2.67 Å, and 2 Ag atoms have moved 1.0 to 1.2 Å off their sites.", "The remaining notes are on the crystal's structure and ground state.", "The crystal's relaxation moved far from the starting structure.", "The crystal lies 14 meV per atom above another structure of this formula, a measured one (COD 2229539) in space group P2_1/c too but with its atoms arranged differently."], "on_the_method": {"known_error": "This sort of defect wasn't checked systematically, but donors' levels deeper than 0.1 eV were 0.4 eV from measured ones on average, and anion vacancies' 0.2 eV."}}, "run_times": {"this_property": ["Our DFT code, r²SCAN DFPT permittivity and Born charges with their ground state (20 atoms, 60 k-points, further k-points of its own for the field's response): 16 s on 16 vCPUs (AMD EPYC).", "Our DFT code, RPA@r²SCAN dielectric matrix at one q-point with its ground state (20 atoms, 4 k-points, 1,103 empty bands, 150 eV screening cutoff): 25 s on 16 vCPUs (AMD EPYC).", "Our DFT code, DD-RSH-CAM single point (20 atoms, 40 k-points): 84 s on 16 vCPUs (Intel Xeon).", "Our DFT code, r²SCAN single point (20 atoms, 36 k-points): 13 s on 4 vCPUs (Intel Xeon).", "Our DFT code, r²SCAN single point (20 atoms, 150 k-points): 10 s on 16 vCPUs (Intel Xeon).", "Our DFT code, HSE06 single point (20 atoms, 40 k-points): 70 s on 16 vCPUs (Intel Xeon).", "Our DFT code, r²SCAN single point with band energies (20 atoms, 80 k-points, bands at 4 k-points): 25 s on 4 vCPUs (Intel Xeon).", "Our DFT code, r²SCAN DFPT Γ-point phonons, permittivity and Born charges with their ground state (20 atoms, 60 k-points, further k-points of its own for the field's response): 87 s on 16 vCPUs (Intel Xeon).", "pydefect, finite-size charge corrections, 17 runs: 1 to 3 s each on 4 vCPUs, summing to 27 s.", "Its runs, timed or not, include those on the perfect crystal, and the semilocal search for the defect's structures."]}}